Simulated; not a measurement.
{"formula": "Rb3Ag2CeCl9", "space_group": "P-3m1", "property": "Bader charges", "method": {"name": "r²SCAN+rVV10, with Bader's analysis of the density", "program": "our DFT code", "known_error": "In our tests on over 100 crystals, our DFT code's and VASP's mean charges of an element differed by 0.01 e in the median, and by about 0.3 e at most, in perchlorates, where our DFT code's match a calculation with all the electrons."}, "notes": ["A Bader charge is not an oxidation state: in a salt it's usually smaller, and in an alloy it also counts how the atoms share the space.", "Our own script averages the atoms' charges, and gives any maximum of the density on a bond between two like atoms of a non-metal or metalloid to those atoms.", "The remaining notes are on the crystal's structure and ground state.", "r²SCAN+rVV10 puts Cu's and Ag's filled d levels too high, so such a compound's gap is typically 1 to 2 eV too narrow, and can close."], "values": {"mean_charges_e": {"Rb": 0.89, "Ag": 0.67, "Ce": 2.15, "Cl": -0.69}, "mean_basin_volumes_Å3": {"Rb": 30.8, "Ag": 17.6, "Ce": 17.7, "Cl": 32.7}}, "structure": {"cell": {"a": 7.408, "c": 9.318}, "sites": [["Rb", "1a", 0, 0, 0], ["Rb", "2d", "1/3", "2/3", 0.2732], ["Ag", "2d", "1/3", "2/3", 0.8436], ["Ce", "1b", 0, 0, 0.5], ["Cl", "3e", 0.5, 0, 0], ["Cl", "6i", 0.1665, 0.8335, 0.6653]], "relaxed_in": "r²SCAN+rVV10", "starting_structure": "a calculated one from the Alexandria database"}, "ground_state": {"method": "r²SCAN+rVV10", "program": "our DFT code", "energy_above_hull_meV_per_atom": 38, "magnetic_order": "none"}, "run_times": {"this_property": ["Our DFT code, r²SCAN+rVV10 single point with Bader charges (15 atoms, 100 k-points): 64 s on 4 vCPUs (Intel Xeon)."]}}